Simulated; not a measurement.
{"formula": "ScInSn", "space_group": "Cmcm", "property": "optical response and colour of a metal", "method": {"name": "r²SCAN", "program": "dft", "known_error": "In our tests on 21 metals, its reflectance near 633 nm missed the measured one by 4 percentage points in the median, but by 19 to 28 in copper, TiN and AuAl₂, and in an earlier test by 38 in VN."}, "notes": ["The spectrum is that of independent particles, without local fields or spin–orbit coupling. The free electrons' damping isn't calculated, but taken as 0.1 eV. The transitions between bands are smeared by 0.1 eV, and their lifetimes, which would smooth peaks and dips, are left out.", "A reflectance is a flat surface's at normal incidence, and the colour is that of its mirror reflection in daylight. They and ε are means over polarisations. The film is free-standing and has that mean ε, and the sunlight is AM1.5G. The sphere is far smaller than the wavelength, and a value for a range is a mean over photon energy.", "The lowest plasmon is taken as the first energy at which ε₁ rises through zero with an ε₂ under 2, or under 5 if that zero is sharp. The strongest peak of energy loss can lie far higher. Over 8 eV ε₁ often grazes zero, so the plasmon can be many eV wide, and another zero could have counted. Its energy hasn't been tested against measurement."], "structure": {"cell": {"a": 4.268, "b": 15.475, "c": 4.214}, "sites": [["Sc", "4c", 0, 0.089, 0.25], ["In", "4c", 0, 0.7449, 0.25], ["Sn", "4c", 0, 0.4284, 0.25]], "relaxed_in": "r²SCAN", "starting_structure": "a calculated one from the Alexandria database"}, "values": {"unscreened_plasma_energy_of_free_electrons_eV": 4.79, "least_unscreened_plasma_energy_over_polarisations_eV": 4.09, "polarisation_of_plasmon_and_onset": "along c", "lowest_plasmon_eV": 13.4, "interband_onset_eV": null, "reflectance_percent": {"450 nm": 57, "550 nm": 58, "633 nm": 60, "650 nm": 60}, "permittivity_at_633_nm": {"ε1": -3.4, "ε2": 25}, "interband_ε2": {"0.5 eV": 66, "0.75 eV": 44, "1 eV": 37, "1.25 eV": 31, "1.5 eV": 29, "2 eV": 24, "3 eV": 17, "5 eV": 7.9}, "plasmonic_quality_−ε1/ε2_at_633_nm": 0.14, "colour_CIELAB": {"L*": 81, "a*": 1, "b*": 1, "C*": 2}, "sunlight_absorbed_by_an_opaque_piece_percent": 37, "daylight_through_a_10_nm_film_percent": 20, "width_of_hyperbolic_range_eV": 0.0, "absorption_of_a_small_sphere_in_water_um2_per_um3": {"400 to 700 nm": 13, "700 to 1350 nm": 4.7}, "mean_interband_ε2_from_800_to_2500_nm": 39}, "ground_state": {"method": "r²SCAN", "program": "dft", "energy_above_hull_meV_per_atom": 11, "magnetic_order": "none"}, "notes_on_the_results": {"notes": ["The free electrons' plasma energy is 4.79 eV (4.1 along a, 4.1 along b and 6.0 along c). The plasmon is given for light polarised along c, where the crystal conducts best. That polarisation's ε₁ first rises through zero at 1.74 eV, but with an ε₂ of 21 that is too damped to count as a plasmon. The lowest zero that is sharp, or has little loss, is the plasmon at 13.40 eV.", "For light polarised along c, the ε₂ of the transitions between bands is already over 1 at 0.3 eV, the lowest energy that is looked at, so no onset is given. A clear window, in which it stays under 1 just above the plasmon, is looked for only where the plasmon lies under 5 eV.", "At 633 nm, by axis, ε is −1.1 + 26i along a, −10 + 25i along b and 1.2 + 22i along c. Depending on the polarisation, it reflects 59% along a, 66% along b and 54% along c, a contrast of 11 points by the unrounded values.", "The absorption of a small sphere of it in water has no strong, clear peak between 0.5 and 5 eV, but rises to 63 μm² per μm³ by 5 eV. The sphere's plasmon needs ε₁ near −3.5 and a small ε₂.", "From 1.22 eV to 2.19 eV, ε₁ is negative for one polarisation and positive for another, and that is the widest of several such stretches. But to count as hyperbolic it has to be larger in size than ε₂ in both, and no such range is 0.05 eV wide. Within that stretch it comes nearest at 1.36 eV, where ε is 4.5 + 29i along a, −12 + 39i along b and −4.7 + 26i along c."]}, "run_times": {"this_property": ["r²SCAN single point with independent-particle optics (6 atoms, 400 k-points, 50 empty bands): 24 min on 4 vCPUs (AMD EPYC)."]}}